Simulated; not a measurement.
{"formula": "La2Pt4AuAl3", "space_group": "P-4m2", "property": "electric field gradients and quadrupole couplings", "method": {"name": "r²SCAN", "program": "dft", "known_error": "These runs use's own PAW data, which differ from the ground state's."}, "notes": ["The gradients are for atoms at rest. Vzz is the tensor's principal value of largest size. A coupling is the size of eQVzz/h, for the isotope's tabulated quadrupole moment Q (Stone, IAEA, INDC(NDS)-0833, 2021). A site's number counts its element's sites in the structure's order.", "Spin–orbit coupling is left out, which can move the gradients at and beside Pt and Au. In our tests it moved some heavy elements' by next to nothing, and Bi's in Bi₂Se₃ by over half."], "caution": "Some of these results are doubtful; see the notes after them.", "values": {"sites": {"La": {"Vzz_1e21_V_per_m2": 6.26, "asymmetry": 0.96, "isotope": "139La", "quadrupole_coupling_size_MHz": 31.2, "highest_NQR_line_MHz": 6.02}, "Pt1": {"Vzz_1e21_V_per_m2": -2.18, "asymmetry": 0.0}, "Pt2": {"Vzz_1e21_V_per_m2": -1.75, "asymmetry": 0.0}, "Pt3": {"Vzz_1e21_V_per_m2": -19.8, "asymmetry": 0.44}, "Au": {"Vzz_1e21_V_per_m2": 0.05, "asymmetry": 0.0, "Vzz_axis": "along c", "isotope": "197Au", "quadrupole_coupling_size_MHz": 0.696, "highest_NQR_line_MHz": 0.348}, "Al1": {"Vzz_1e21_V_per_m2": -2.09, "asymmetry": 0.0, "isotope": "27Al", "quadrupole_coupling_size_MHz": 7.39, "highest_NQR_line_MHz": 2.22}, "Al2": {"Vzz_1e21_V_per_m2": -1.66, "asymmetry": 0.03, "isotope": "27Al", "quadrupole_coupling_size_MHz": 5.88, "highest_NQR_line_MHz": 1.76}}}, "structure": {"cell": {"a": 4.172, "c": 11.329}, "sites": [["La", "2g", 0, 0.5, 0.2554], ["Pt", "1a", 0, 0, 0], ["Pt", "1b", 0.5, 0.5, 0], ["Pt", "2g", 0, 0.5, 0.6591], ["Au", "1c", 0.5, 0.5, 0.5], ["Al", "1d", 0, 0, 0.5], ["Al", "2g", 0, 0.5, 0.8784]], "relaxed_in": "r²SCAN", "starting_structure": "a calculated one from the Alexandria database"}, "ground_state": {"method": "r²SCAN", "program": "dft", "energy_above_hull_meV_per_atom": 66, "magnetic_order": "none"}, "notes_on_the_results": {"notes": ["At Au, a coarser mesh of k-points changes the gradient by 37%.", "By Löwdin's projections in the DFT code, Au's d orbitals hold 9.63 electrons, and dxy + dx²−y² − (dxz + dyz)/2 − dz² is −0.02, with z along the axis of Vzz. These counts move charge from anions to cations, so they compare only between sites with like neighbours, and to about 0.03 electron. A positive imbalance makes Vzz more positive, but uneven p orbitals, which aren't counted, often outweigh it.", "The gradient at Pt1, Pt2 and Pt3 is what is left of large parts that cancel.", "The gradient at Au is less sure than the known error says. Those of linear gold(I) were 11 to 38% too small, and those of square-planar gold(III) up to 1.9 mm/s off, most of all where the measured one is near zero.", "At La, Pt1, Pt2, Pt3, Al1 and Al2, a coarser mesh of k-points may change the gradient by up to a quarter, or by 0.04 × 10²¹ V/m² where it is small.", "We haven't compared a gradient at Pt1, Pt2 and Pt3 with measurement, so the known error doesn't cover it.", "Where the asymmetry is near 1, Vzz's sign and axis say little."]}, "run_times": {"this_property": ["r²SCAN single point with electric field gradients (10 atoms, 1,960 k-points): 3.4 min on 4 vCPUs (Intel Xeon).", "r²SCAN single point with electric field gradients on a coarser k-mesh as a check (10 atoms, 968 k-points): 1.9 min on 4 vCPUs (Intel Xeon).", "r²SCAN single point (10 atoms, 432 k-points): 38 s on 4 vCPUs (AMD EPYC).", "Together these used 24 vCPU-minutes."]}}